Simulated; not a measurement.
{"property": "core-level binding energies and their shifts (XPS)", "surface": "bare Si(100), with buckled dimers (p(2×2))", "species": "HF (hydrogen fluoride), after a reaction on the surface. It is split into F (bonded to the surface's Si) and H (bonded to the surface's Si). Within the adsorbate 1 F–H bond opened.", "structure_from": "r²SCAN+rVV10 in our DFT code relaxed it, after a search with a learned potential. That search was for the whole adsorbate and met this product on the way, so other products may lie lower, and the barrier to it wasn't calculated. In that functional it lies at -3.12 eV from the clean slab and the free adsorbate.", "series": ["Core levels of the products of the adsorption of the hydrides of C, N, O and F on bare Si(100), with buckled dimers (p(2×2)), changing the element", "Core levels of the products of the adsorption of the hydrogen halides on bare Si(100), with buckled dimers (p(2×2)), changing the halogen", "Core levels of the products of the adsorption of fluorinating gases on bare Si(100), with buckled dimers (p(2×2)), changing the gas", "Core levels of the products of the adsorption of HF on the bare (100) faces of group IV, changing the crystal", "Core levels of the products of the adsorption of HF on Si(100), changing how the surface is ended"], "slab": "The slab was cut from the bulk crystal, with 7 atomic layers and an H-capped back. The lowest 2 layers and their H are held. Here its cell has 56 Si, 17 H and F in all, on 1.18 nm², which makes 0.85 of the added species per nm². The p(2×2) buckling stands in for the real face's closely related c(4×2).", "definition": "A binding energy is the energy that takes one electron out of that atom's core shell, with the other electrons relaxed and the nuclei held, as in the main line of an X-ray photoelectron spectrum (XPS). It counts from the clean face's vacuum level, with the substrate's own lines held where they are on the clean face, as spectra are aligned in practice. A measured spectrum counts from the sample's Fermi level, and so lies several eV lower, so it's the distances between the lines here, the substrate's included, that compare with one. A shift is this line less the other, so that a positive one is a higher binding energy. Its initial-state part is the change in the depth of the shell's Kohn–Sham level without a hole, and its final-state part is the rest, which is negative where the hole is better screened. Satellites, multiplets and vibrations are left out.", "method": "Plane-wave PAW DFT in VASP 6.6.1, in r²SCAN, HSE06 and PBEsol, all on that one structure, with a cutoff of 450 eV, real-space projectors, Gaussian smearing of 0.05 eV, a shifted 2×2 mesh, and the Coulomb kernel cut off across the vacuum. The PAW files are Si_GW, H and F. Each energy is the difference of two self-consistent total energies, with and without the hole (ΔSCF). The hole is spherical and has no spin, and the rest of the core is frozen. The runs have no spin. The electron leaves the slab. Our own classical correction turns the thin slab, with a hole in every cell, into a thick solid with one hole. It treats the hole as a charge in a layered dielectric (after Komsa and Pasquarello, Phys. Rev. Lett. 110, 095505, 2013), whose permittivity is the slab's own answer to a field in r²SCAN. With a hole the bands' fillings are held, with few or no empty bands, so VASP's warnings of too few bands and of their order are expected. The energy is minimised until a step gains under 3 meV, or for at most 16 steps (twice, if those still gain over 30), in PBEsol from the ground state's orbitals, and then in each other functional from the last one's. That aims at the state which grows out of the ground state, though where the hole pulls an empty level down, electrons can drift into it. HSE06 took one point of that mesh, plus r²SCAN's change from there to the whole mesh. Charges are Bader's, from critic2, and count the hole's own. They're only a rough guide to a shift, since a hole makes its atom's basin swell, and the border between two atoms of one element moves easily. So a species' gain of Bader electrons overstates what the hole draws from the slab, most of all where its atom is bonded to the surface. A bond here is a distance within about 0.4 Å of the sum of two covalent radii.", "scale": "The calculation gives only differences, so each functional is made to match one measured line of each element, which no shift depends on: F 1s at 694.31 eV in HF gas (as given by Beach, 1985); Si 2p3/2 at 107.1 eV in SiH4 gas (our estimate from the 107.3 eV that Ozaki et al., 2016 give for Si 2p, which we take for the doublet's centre).", "known_errors": "Our lab check was on bare and ended faces of Si, Ge, diamond and SiC, small organic molecules on Si and Ge, and bare III–V faces. r²SCAN missed 31 measured shifts between two lines of one element in one sample by 0.12 eV on average, or 25% of their mean size (HSE06 by 0.12 eV and PBEsol by 0.14 eV), and by 0.6 at most, and had the right sign in 24 of the 25 of 0.2 eV or more. It missed 6 distances between lines of unlike elements by 0.17 eV on average, or 0.06% (HSE06 by 0.16 eV and PBEsol by 0.24 eV), and by 0.3 at most. In a change of those from one species or surface to another it missed by 0.23 eV, or 25% of the changes' mean size. That met our own marks. On the molecules by which we chose the PAW files, r²SCAN's shifts differed on average from those of all-electron PySCF, whose whole core relaxes, by 0.03 eV for F (3%; 8 molecules; 0.01 eV in the final-state part alone) and 0.18 eV for Si (7%; 6 molecules; 0.11 eV in the final-state part alone). In tests on a few insulators and semiconductors, a line moved by 0.03 eV on average and 0.16 at most with the holes twice as far apart, at the same coverage (21 holes, in PBEsol); by 0.03 eV on average and 0.10 at most with a thicker slab (9 holes, in PBEsol); by 0.01 eV on average and 0.08 at most with a finer k-mesh (15 holes, in PBEsol); by 0.03 eV on average and 0.13 at most with a cutoff of 600 eV and exact projectors (9 holes, in r²SCAN). No shift of a surface species from a free molecule was checked against measurements, and such a one also has the error of the face's vacuum level. The lines are for this coverage, and include the field of the species in the other cells. In three PBEsol tests outside metals, a quarter of the coverage moved a line by 0.14 to 0.37 eV, or 14 to 27% of the species' change to the vacuum level. A line also depends on its structure: bonds 0.02 Å shorter moved one molecule's Hf 4f by 0.22 eV.", "substrate": {"about": "Its own lines are of a hole on one atom near the clean slab's middle, which is only 4 Å under its outermost atoms, moved by their initial-state shifts to the mean of that element's atoms there.", "binding_energy_eV": {"Si 2p3/2": {"r²SCAN": 104.24, "HSE06": 104.29, "PBEsol": 104.34}}, "standard_deviation_of_those_atoms'_levels_in_r²SCAN_eV": {"Si": 0.17}, "electronic_permittivity_in_the_slab's_middle_in_r²SCAN": 12.5, "change_of_the_vacuum_level_from_the_clean_face's_in_r²SCAN_eV": 0.11}, "lines": [{"line": "F 1s", "atom": "F1", "which_is": "F, bonded to Si of the surface", "atoms_like_it_with_itself": 1, "bond_lengths_ang": {"surface Si": [1.61]}, "height_over_the_clean_face's_outermost_heavy_atom_ang": 1.2, "binding_energy_eV": {"r²SCAN": 690.64, "HSE06": 690.53, "PBEsol": 690.55}, "shifts": [{"from": "free HF's F bonded to H", "eV": {"r²SCAN": -3.67, "HSE06": -3.78, "PBEsol": -3.76}, "initial-state_part_in_r²SCAN_eV": 0.29, "final-state_part_in_r²SCAN_eV": -3.96}], "in_r²SCAN": {"bader_charge_without_and_with_the_hole_e": [-0.86, -0.06], "species'_gain_of_bader_electrons_with_the_hole": 0.2, "correction_for_the_hole's_images_already_included_eV": 2.52}}, {"line": "Si 2p3/2", "atom": "Si2", "which_is": "surface Si bonded to 3 Si, and to F of the species", "atoms_like_it_with_itself": 1, "bond_lengths_ang": {"Si": [2.36, 2.36, 2.4], "species F": [1.61]}, "height_over_the_clean_face's_outermost_heavy_atom_ang": -0.3, "binding_energy_eV": {"r²SCAN": 105.54, "HSE06": 105.61, "PBEsol": 105.52}, "shifts": [{"from": "the substrate's own line", "eV": {"r²SCAN": 1.3, "HSE06": 1.32, "PBEsol": 1.18}, "initial-state_part_in_r²SCAN_eV": 0.9, "final-state_part_in_r²SCAN_eV": 0.4}], "in_r²SCAN": {"bader_charge_without_and_with_the_hole_e": [0.9, -0.24], "correction_for_the_hole's_images_already_included_eV": 2.26}}, {"line": "Si 2p3/2", "atom": "Si3", "which_is": "surface Si bonded to H and 3 Si", "atoms_like_it_with_itself": 1, "bond_lengths_ang": {"H": [1.49], "Si": [2.36, 2.36, 2.4]}, "height_over_the_clean_face's_outermost_heavy_atom_ang": -0.3, "binding_energy_eV": {"r²SCAN": 104.31, "HSE06": 104.36, "PBEsol": 104.38}, "shifts": [{"from": "the substrate's own line", "eV": {"r²SCAN": 0.07, "HSE06": 0.06, "PBEsol": 0.04}, "initial-state_part_in_r²SCAN_eV": -0.21, "final-state_part_in_r²SCAN_eV": 0.28}], "in_r²SCAN": {"bader_charge_without_and_with_the_hole_e": [0.66, -0.72], "correction_for_the_hole's_images_already_included_eV": 2.27}}], "agreement_of_the_functionals": {"shifts_whose_sign_they_agree_on": 2, "shifts_whose_sign_they_disagree_on": 0, "other_shifts_within_0.1_eV_of_zero_in_one_or_more": 1, "their_mean_span": "0.09 eV, or 6% of the shifts' mean size"}, "clean_face's_top_atoms'_binding_energies_in_r²SCAN_eV": ["Si bonded to 3 Si, 0.0 Å deep: 103.74", "Si bonded to 4 Si, 1.5 Å deep: 104.27", "Si bonded to 3 Si, 0.7 Å deep: 104.46"], "structure": {"about": "In Å, with z along the outward normal. The atoms with lines are numbered, and the rest of the species and the slab's nearest atoms follow.", "cell_ang": [[10.872, 0.0, 0.0], [0.0, 10.872, 0.0], [0.0, 0.0, 21.0]], "atoms": ["F1 0.00 0.00 0.00", "Si2 0.43 -0.43 -1.49", "Si3 2.13 -2.13 -1.49", "H 2.46 -2.46 -0.08", "Si -1.41 -1.27 -2.72", "Si 1.27 1.41 -2.72", "Si 1.10 -3.89 -2.67", "Si 3.89 -1.10 -2.67", "Si -0.10 -2.59 -4.21", "Si 2.59 0.10 -4.21"]}, "run_times": ["the ground state of a slab in VASP, in PBEsol and then r²SCAN, with its answer to a field (74 atoms): 301 s on 16 vCPUs (Intel Xeon).", "the ground state of a slab in VASP, in PBEsol and then r²SCAN and then HSE06 (74 atoms): 440 s on 16 vCPUs (Intel Xeon).", "a core hole of a slab in VASP, in PBEsol and then r²SCAN, 3 runs (74 atoms): 225 to 242 s each on 16 vCPUs (AMD EPYC).", "a core hole of a slab in VASP, in PBEsol and then r²SCAN and then HSE06, 3 runs (74 atoms): 215 to 258 s each on 16 vCPUs (AMD EPYC, Intel Xeon)."]}